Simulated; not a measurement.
{"formula": "RaThN2", "space_group": "P6_3/mmc", "property": "band gap", "method": {"name": "HSE06, without phonons or spin–orbit coupling, but for the values that name the coupling", "program": "dft", "known_error": "In our tests on 150 semiconductors to which it gave 1 to 4 eV, HSE06 missed the measured gap by 0.3 eV on average, and was up to about 1 eV too narrow in ionic ones."}, "notes": ["The change that spin–orbit coupling makes to the gap is from HSE06 made self-consistent with it.", "In our tests on 16 gaps under 4 eV, HSE06 with the coupling was 0.2 eV narrower than measured on average, and it can be 1 eV narrower in an ionic crystal.", "The remaining notes are on the crystal's structure and ground state.", "Nearly all the compounds of Ra from which the hull is built are copies of like elements' compounds, so a missing competing phase is likelier than usual."], "values": {"band_gap_eV": 1.23, "gap_type": "indirect", "valence_top_at": "K", "conduction_bottom_at": "M", "least_direct_gap_eV": 1.4, "least_direct_gap_at": "M", "band_gap_with_spin_orbit_eV": 1.13, "gap_type_with_spin_orbit": "direct, or nearly so", "least_direct_gap_with_spin_orbit_eV": 1.13}, "structure": {"cell": {"a": 3.79, "c": 13.152}, "sites": [["Ra", "2c", "1/3", "2/3", 0.25], ["Th", "2a", 0, 0, 0], ["N", "4f", "1/3", "2/3", 0.5948]], "relaxed_in": "r²SCAN", "starting_structure": "a calculated one, made by putting other elements into a structure from the Materials Project or the Crystallography Open Database, with its cell estimated from like compounds, by learned potentials and a fit to DFT's volumes"}, "ground_state": {"method": "r²SCAN", "program": "dft", "energy_above_hull_meV_per_atom": 0, "band_gap_eV": 0.71, "band_gap_with_spin_orbit_eV": 0.64, "magnetic_order": "none"}, "run_times": {"this_property": ["HSE06 single point with band energies, 2 runs (8 atoms): 12 s (98 k-points, bands at 4 k-points) and 12 s (50 k-points, bands at 2 k-points) on 16 vCPUs (AMD EPYC).", "HSE06+SOC single point with band energies (8 atoms, 50 k-points, bands at 2 k-points): 9.3 min on 32 vCPUs (Intel Xeon).", "Together these used 5.1 vCPU-hours."]}}